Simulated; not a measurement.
{"formula": "C14H8N2O4", "space_group": "Pc", "property": "spin–orbit splittings at the band edges", "method": {"name": "r²SCAN with spin–orbit coupling", "program": "dft", "known_error": "In our tests on 11 semiconductors with no atom heavier than tellurium, r²SCAN's split-off energies were typically 5% under the measured ones (in Carrier and Wei, arXiv:cond-mat/0403409), while its gaps are usually too narrow, and its spin splittings have had only one test against measurement (Sakano et al., arXiv:1205.3005)."}, "notes": ["The bands, and so the gap, were made self-consistent with spin–orbit coupling, with no atom moved.", "Coordinates of k are in the reciprocal axes of the conventional cell.", "The remaining notes are on the crystal's structure and ground state.", "In a crystal of molecules, the gap in r²SCAN+rVV10 was typically 35 to 45% narrower than by G₀W₀ in our tests."], "values": {"r²SCAN_gap_without_the_coupling_eV": 2.19, "r²SCAN_gap_with_the_coupling_eV": 2.19, "valence_top_at": "near k = (0.5, 0, −0.17)", "conduction_bottom_at": "zone-boundary point k = (0.5, 0.5, 0)", "valence_spin_splitting_meV": 0, "conduction_spin_splitting_meV": 0, "conduction_spin_splitting_coefficient_α_eV_Å": "under 0.05"}, "structure": {"cell": {"a": 6.598, "b": 3.601, "c": 23.713, "beta": 101.1}, "sites": [["C", "2a", 0, 0.0423, 0], ["C", "2a", 0.0631, -0.0162, 0.563], ["C", "2a", 0.0983, 0.0889, 0.6793], ["C", "2a", 0.2466, 0.1177, 0.0983], ["C", "2a", 0.262, 0.06, 0.1572], ["C", "2a", 0.3556, 0.1051, 0.3652], ["C", "2a", 0.4424, 0.2537, 0.3214], ["C", "2a", 0.4749, 0.053, 0.4197], ["C", "2a", 0.6518, 0.3395, 0.3332], ["C", "2a", 0.683, 0.1519, 0.4305], ["C", "2a", 0.7317, 0.23, 0.5367], ["C", "2a", 0.7755, 0.2923, 0.3871], ["C", "2a", 0.9005, 0.1371, 0.585], ["C", "2a", 0.9134, 0.1903, 0.6433], ["H", "2a", 0.1133, 0.1304, 0.7252], ["H", "2a", 0.1942, 0.027, 0.357], ["H", "2a", 0.3719, 0.2382, 0.0809], ["H", "2a", 0.3517, 0.3033, 0.279], ["H", "2a", 0.4038, 0.1342, 0.1862], ["H", "2a", 0.4067, 0.0655, 0.9536], ["H", "2a", 0.787, 0.3073, 0.6606], ["H", "2a", 0.9356, 0.3759, 0.3952], ["O", "2a", 0.0906, 0.176, 0.9651], ["O", "2a", 0.5697, 0.3867, 0.5369], ["O", "2a", 0.6306, 0.4081, 0.7429], ["O", "2a", 0.9338, 0.4614, 0.7968], ["N", "2a", 0.7454, 0.4994, 0.2879], ["N", "2a", 0.8, 0.1124, 0.4865]], "relaxed_in": "r²SCAN+rVV10", "starting_structure": "a measured one from the Crystallography Open Database"}, "ground_state": {"method": "r²SCAN+rVV10", "program": "dft", "energy_above_hull_meV_per_atom": 346, "magnetic_order": "none"}, "notes_on_the_results": {"notes": ["Without the coupling, neither edge is a threefold level that lies clear of the other bands, so no split-off energy is given.", "Spins at the valence edge: the band's two branches lie within 1 meV of each other. At the zone-boundary point k = (0.5, 0, 0) the level is fourfold, or nearly, so no one linear coefficient describes it.", "Spins at the conduction edge: the band's two branches lie within 1 meV of each other. Near the zone-boundary point k = (0.5, 0.5, 0) they have no splitting that is linear in k, or one with a coefficient under 0.05 eV Å."]}, "run_times": {"this_property": ["r²SCAN single point, 2 runs (56 atoms): 16 s (20 k-points) and 34 s (80 k-points) on 16 vCPUs (Intel Xeon).", "r²SCAN single point with band energies, 2 runs (56 atoms, 20 k-points): 30 s (bands at 28 k-points) and 51 s (bands at 55 k-points) on 16 vCPUs (Intel Xeon).", "r²SCAN+SOC single point with band energies (56 atoms, 20 k-points, with a search for the band edges over many further k-points): 2.6 min on 16 vCPUs (Intel Xeon).", "Together these used 77 vCPU-minutes."]}}